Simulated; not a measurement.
{"formula": "Zr6Co2Al", "space_group": "Immm", "property": "orbital make-up of the electronic states", "method": {"name": "r²SCAN, with Löwdin's projections of the states", "program": "our DFT code", "known_error": "In our tests on 61 crystals, our DFT code and VASP agreed within 0.05 eV on a centre and 1 point on a share nine times in ten, but another choice of orbitals often changes a share by 10 to 60% of itself, and typically moves a centre by 0.1 eV, or by 0.3 for an early metal's d and 0.7 for a metal's p."}, "notes": ["Our DFT code projects the states on free atoms' orbitals, made orthogonal by Löwdin's method, and our own script averages over energy, so counts and shares are approximate.", "A shell's centre is the mean energy of the middle 80% of its filled states, over all its element's atoms, and its marks are the means around their 10% and 90% points. Its count includes its share of the bonds, so a formally empty shell has one too.", "Energies are from the Fermi level, and states are counted down to −12 eV, or −17 for Zr 4d and Al 3p. A shell may have gaps between its marks, so its centre is a mean and needn't be a level. Weight in a distant band can pull a mark far out, and the centre too.", "Densities of states are of both spins, and are converged to about 5%, except beside narrow peaks and in dips. Those at the Fermi level are averaged over about 0.1 eV, so beside a steep edge they take in its tail.", "The rest of the states lies in shells that aren't named, such as most elements' outer s, or in no orbital, as between the atoms. Most metals' empty p shells aren't projected on, so their neighbours' counts and shares take in part of that weight.", "The remaining notes are on the crystal's structure and ground state.", "r²SCAN puts the magnetic metals Cr, Fe and Co too low in energy beside many of their compounds, so one that has been made can seem unstable, most of all where that element is among its competing phases."], "caution": "The crystal's structure or ground state is in some doubt; see the notes after the results.", "values": {"filled_shells": {"Zr 4d": {"electrons_per_atom": 3.1, "centre_eV": -1.78, "lower_mark_eV": -3.6, "upper_mark_eV": -0.3}, "Co 3d": {"electrons_per_atom": 7.9, "centre_eV": -2.11, "lower_mark_eV": -3.1, "upper_mark_eV": -1.0}, "Al 3p": {"electrons_per_atom": 2.5, "centre_eV": -2.28, "lower_mark_eV": -4.1, "upper_mark_eV": -0.7}}, "states_at_the_fermi_level_per_eV_per_atom": 0.87, "mean_states_per_eV_per_atom_in_ranges_from_the_fermi_level": {"−1.5 to 0 eV": 1.04, "−0.3 to 0 eV": 0.99, "0 to 0.3 eV": 1.07, "0 to 1.5 eV": 1.12}, "shares_at_the_fermi_level_percent": {"Zr 4d": 73, "Co 3d": 13, "Al 3p": 3, "the rest": 11}, "states_at_the_fermi_level_per_eV_per_atom_of_its_element": {"Zr 4d": 0.95, "Co 3d": 0.52, "Al 3p": 0.21}}, "structure": {"cell": {"a": 8.547, "b": 8.606, "c": 9.635}, "sites": [["Zr", "8l", 0, 0.2983, 0.2334], ["Zr", "8m", 0.1961, 0, 0.1718], ["Zr", "8n", 0.2991, 0.3179, 0], ["Co", "4g", 0, 0.1568, 0], ["Co", "4i", 0, 0, 0.3686], ["Al", "2b", 0, 0.5, 0.5], ["Al", "2d", 0.5, 0, 0.5]], "relaxed_in": "r²SCAN", "starting_structure": "a calculated one from the Alexandria database"}, "ground_state": {"method": "r²SCAN", "program": "our DFT code", "energy_above_hull_meV_per_atom": 95, "magnetic_order": "antiferromagnetic", "kind_of_order_is_decided_in_this_method": false}, "notes_on_the_results": {"notes": ["Within 1.5 eV of the Fermi level the density of states, per eV and atom and averaged over about 0.1 eV, is highest (1.58) at +0.40 eV. Within 1.5 eV of the Fermi level it is lowest (0.71) at the upper end of that range.", "The remaining notes are on the crystal's structure and ground state.", "The magnetic order is undecided, since the lowest states are too close to rank with confidence. DFT often gives a metal weak moments that the real one lacks, so this one's may not be real."]}, "run_times": {"this_property": ["Our DFT code, r²SCAN single point with density of states (18 atoms, 6×6×6 k-mesh, 11×11×11 k-mesh for the density of states, spin-polarised): 16 min on 16 vCPUs (Intel Xeon)."]}}